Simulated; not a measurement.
{"formula": "C10H11BrClNO3", "space_group": "P2_1", "property": "spin–orbit splittings at the band edges", "method": {"name": "r²SCAN with spin–orbit coupling", "program": "dft", "known_error": "In our tests on 11 semiconductors with no atom heavier than tellurium, r²SCAN's split-off energies were typically 5% under the measured ones (in Carrier and Wei, arXiv:cond-mat/0403409), while its gaps are usually too narrow, and its spin splittings have had only one test against measurement (Sakano et al., arXiv:1205.3005)."}, "notes": ["The bands, and so the gap, were made self-consistent with spin–orbit coupling, with no atom moved.", "Coordinates of k are in the reciprocal axes of the conventional cell.", "The remaining notes are on the crystal's structure and ground state.", "In a crystal of molecules, the gap in r²SCAN+rVV10 was typically 35 to 45% narrower than by G₀W₀ in our tests."], "values": {"r²SCAN_gap_without_the_coupling_eV": 3.86, "r²SCAN_gap_with_the_coupling_eV": 3.84, "valence_top_at": "near k = (0.5, 0, −0.17)", "conduction_bottom_at": "near k = (0.08, 0.37, 0)", "valence_spin_splitting_meV": 40, "valence_spin_splitting_coefficient_α_eV_Å": 0.25, "conduction_spin_splitting_meV": 3}, "structure": {"cell": {"a": 8.63, "b": 6.892, "c": 9.043, "beta": 92.43}, "sites": [["C", "2a", 0.0455, 0, 0.2428], ["C", "2a", 0.1087, 0.2062, 0.2436], ["C", "2a", 0.1457, 0.8576, 0.3346], ["C", "2a", 0.1615, 0.7797, 0.0816], ["C", "2a", 0.2356, 0.9829, 0.8617], ["C", "2a", 0.2462, 0.8107, 0.942], ["C", "2a", 0.2637, 0.7966, 0.2236], ["C", "2a", 0.3222, 0.0097, 0.7376], ["C", "2a", 0.3437, 0.6697, 0.8857], ["C", "2a", 0.4192, 0.8593, 0.6992], ["H", "2a", 0.0053, 0.7223, 0.4653], ["H", "2a", 0.0742, 0.5014, 0.7207], ["H", "2a", 0.0597, 0.2832, 0.1467], ["H", "2a", 0.0806, 0.4406, 0.3672], ["H", "2a", 0.1051, 0.6371, 0.0761], ["H", "2a", 0.1591, 0.0969, 0.8973], ["H", "2a", 0.1989, 0.9263, 0.4335], ["H", "2a", 0.2355, 0.2039, 0.2359], ["H", "2a", 0.3211, 0.6613, 0.2551], ["H", "2a", 0.3158, 0.1428, 0.6743], ["H", "2a", 0.3516, 0.9091, 0.2131], ["O", "2a", 0.0444, 0.9259, 0.0943], ["O", "2a", 0.0581, 0.6913, 0.3737], ["O", "2a", 0.067, 0.2996, 0.3761], ["N", "2a", 0.4294, 0.6918, 0.7694], ["Br", "2a", 0.449, 0.3942, 0.4621], ["Cl", "2a", 0.3596, 0.4449, 0.9729]], "relaxed_in": "r²SCAN+rVV10", "starting_structure": "a measured one from the Crystallography Open Database"}, "ground_state": {"method": "r²SCAN+rVV10", "program": "dft", "energy_above_hull_meV_per_atom": 297, "magnetic_order": "none"}, "notes_on_the_results": {"notes": ["Without the coupling, neither edge is a threefold level that lies clear of the other bands, so no split-off energy is given.", "Spins at the valence edge: the band's two branches lie 40 meV apart. The edge lies 0.116 Å⁻¹ from the zone-boundary point k = (0.5, 0, 0), where time reversal makes them meet, and 12 meV higher than the band there. Near that point they part by 2αk, with a linear coefficient α of 0.25 eV Å along [0 0 1] and next to nothing across it. The spins keep mostly to one axis, along [1 0 −1]. Their component along it makes up 100% of their squared length, with each direction of k weighted by its splitting squared. Rashba's pattern makes up 22% of the spins' squared length, with the same weights.", "Spins at the conduction edge: the band's two branches lie 2.6 meV apart. The edge lies 0.129 Å⁻¹ from the zone-boundary point k = (0, 0.5, 0), where time reversal makes them meet, and 28 meV lower than the band there. That is more than the splitting, so the edge has been moved by something else, and no linear coefficient describes it.", "The remaining notes are on the crystal's structure and ground state.", "Its volume ends 6% smaller than in the measured structure from which it began. The calculation leaves out thermal and zero-point expansion."]}, "run_times": {"this_property": ["r²SCAN single point (54 atoms, 16 k-points): 21 s on 4 vCPUs (Intel Xeon).", "r²SCAN single point (54 atoms, 72 k-points): 21 s on 16 vCPUs (AMD EPYC).", "r²SCAN single point with band energies, 2 runs (54 atoms, 16 k-points): 16 s (bands at 27 k-points) and 27 s (bands at 56 k-points) on 16 vCPUs (AMD EPYC).", "r²SCAN+SOC single point with band energies (54 atoms, 16 k-points, with a search for the band edges over many further k-points): 2.8 min on 16 vCPUs (Intel Xeon).", "Together these used 64 vCPU-minutes."]}}